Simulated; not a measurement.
{"title": "Diffusion of W through HfC, by Hf vacancies", "series": ["Guests in HfC, on the Hf site", "W in conducting carbides, on a metal's site"], "method": "Plane-wave PAW DFT in our DFT code, in a neutral periodic cell of the ideal crystal, of fixed size, at 0 K, with no zero-point energy or spin–orbit coupling. The learned potentials PET-MAD-S 1.6 and PET-OMat-S 1.0 proposed starting structures, and give none of the values. r²SCAN relaxed them with quicker settings: a 2×2×2 k-mesh, a smearing of 0.2 eV, coarser grids, larger cores for a host's late metals, and plane waves that fade out around 390 eV. r²SCAN's energies are single points at those structures, on a 5×5×5 mesh (interpolated from a coarser one) with that cutoff at 390 eV and a search for lower electronic and magnetic states, and are extrapolated from a smearing of 0.1 eV to none. PBEsol, RPBE and optB86b-vdW gave single points on the coarse mesh, with spin only where r²SCAN has moments and with those structures stretched to each one's own lattice, and take r²SCAN's correction for the mesh. HSE06 did likewise at r²SCAN's lattice, for r²SCAN's lowest form and highest saddle alone, though a hybrid on so coarse a mesh is unreliable in a conductor.", "search": "As the barrier was high, each potential led a search of its own. In the one that is kept, the potential found 41 forms and tried 149 paths between them. Over both, r²SCAN made 82 relaxations, screened the saddles that could matter by single points, and made 51 climbing-image elastic bands, from bent starts. No saddle's vibrations were calculated. The search allows one vacancy, within 6.0 Å of the guest, and at most one host atom on a wrong site, so it leaves out clusters of vacancies. This is diffusion through the perfect lattice, while in a real film grain boundaries are often much faster.", "definitions": "The migration barrier is the highest saddle of the lowest path found on which the guest can travel without end, over the defect's lowest form. The pair has to travel as a whole, so the vacancy must also get round the guest, or leave it and come back. A binding energy is positive where the two attract. The activation energies are the highest saddle over the lone guest on its site, with and without the cost of making the vacancy, and hold at low temperature while few guests are paired. But where a vacancy costs less than the binding energy, most guests on these sites are paired in equilibrium, so the one with equilibrium vacancies counts from the pair, and equals the migration barrier. Clusters aren't allowed for. A guest that prefers another sort of site has to pay that difference too. A removed host atom goes to a reservoir at either of two limits. Each is where the host meets that pure element (hexagonal close-packed Hf; diamond) or, if that comes first, where the other element's vacancies cost nothing. Each method has its own limits, which are named as in r²SCAN. These are outer bounds, which ignore antisites, the host's other compounds and any that the guest would form. A relaxation volume is by how much the defect would swell a free crystal, and directions are on the conventional cell's three axes.", "known_errors": "Against measurements, the main method's activation energies with equilibrium vacancies, taken at a pure element's chemical potential or midway between the two and not at these records' narrower limits, were 51% off on average (2.25 eV, and at worst 101% too high, for Mo in MoSi₂) for 10 cases in TiC, ZrC, NbC, NiAl, MoSi₂, TiSi₂, CoSi₂ and TiN, and 9 were too high. That misses our mark for the values. The other functionals erred alike. The cell's size and the search's limits explain a part. The rest, which wasn't tested, is probably that real samples are off stoichiometry, and diffuse by clusters of defects or along boundaries. So diffusion in a real film may be many decades faster. The barrier wasn't checked apart from the other terms. In tests, a final mesh 1.6 times as dense moved 9 barriers by 0.01 eV on average (0.4% of their size, and 0.03 eV at most), and 21 vacancies' formation energies by 0.03 eV on average (1.4% of their size, and 0.13 eV at most). Cells of twice the size moved 14 barriers by 0.09 eV on average (3.0% of their size, and 0.39 eV at most), and 12 vacancies' formation energies by 0.07 eV on average (2.3% of their size, and 0.29 eV at most). VASP in our DFT code's place moved 7 barriers by 0.01 eV on average (0.3% of their size, and 0.02 eV at most), and 4 vacancies' formation energies by 0.01 eV on average (0.3% of their size, and 0.02 eV at most). The search can miss a lower path or form. Of 53 routes that a test searched again, twice as hard and with other potentials, 4 ended with a saddle or a resting form over 0.1 eV lower, and 2 with one that much higher, by up to 23% of the barrier. Binding energies are less sure in proportion. The denser mesh moved 7 of them by 0.03 eV on average (9% of their size, and 0.06 eV at most), and the larger cells moved 10 by 0.04 eV (10%, and 0.14 eV at most).", "doubts": ["Some of these results are doubtful; see the notes after them."], "host": {"name": "HfC", "structure": "rock salt", "space_group": "Fm-3m (225)", "r²SCAN lattice constants, Å": [4.641, 4.641, 4.641], "r²SCAN bulk modulus, GPa": 245, "supercell": "128 sites, at least 13.13 Å from their images", "formation energy, eV per atom": {"r²SCAN": -1.14, "PBEsol": -1.0, "RPBE": -0.97, "optB86b-vdW": -1.05}, "r²SCAN mean Bader charges, e": {"Hf": 2.07, "C": -2.07}, "r²SCAN chemical potentials, in eV from the pure elements'": {"Hf-rich (where C vacancies cost nothing)": {"Hf": -0.84, "C": -1.44}, "C-rich": {"Hf": -2.28, "C": 0.0}}}, "values": {"migration barrier, eV": {"r²SCAN": 6.12, "PBEsol": 6.16, "RPBE": 5.77, "optB86b-vdW": 6.03, "HSE06": 6.54}, "vacancy's formation energy, eV": {"against pure Hf": {"r²SCAN": 9.13, "PBEsol": 9.01, "RPBE": 8.19, "optB86b-vdW": 9.04}, "Hf-rich (where C vacancies cost nothing)": {"r²SCAN": 8.29, "RPBE": 7.36, "optB86b-vdW": 8.36}, "C-rich": {"r²SCAN": 6.85, "RPBE": 6.24, "optB86b-vdW": 6.94}}, "activation energy with equilibrium vacancies, eV": {"Hf-rich (where C vacancies cost nothing)": {"r²SCAN": 13.69, "PBEsol": 13.73, "RPBE": 12.44, "optB86b-vdW": 13.74}, "C-rich": {"r²SCAN": 12.25, "PBEsol": 12.52, "RPBE": 11.32, "optB86b-vdW": 12.32}}, "the lone vacancy": "It rebuilds itself, which gains 0.72 eV in r²SCAN with the quicker settings. Empty or shared sites: Hf, C. An atom of C lies off the sites, 1.35 Å from an atom of C.", "binding energy of the lowest pair, eV": {"r²SCAN": 0.72, "PBEsol": 0.64, "RPBE": 0.69, "optB86b-vdW": 0.65}, "activation energy at a fixed concentration of vacancies, eV": {"r²SCAN": 5.4, "RPBE": 5.08, "optB86b-vdW": 5.38}, "the path's highest hop that moves the guest": {"in which": "the guest moves 2.59 Å", "its top over the lowest pair, eV": {"r²SCAN": 6.12, "PBEsol": 6.16, "RPBE": 5.77, "optB86b-vdW": 6.03, "HSE06": 6.54}}, "directions": "That barrier is for travel in all three dimensions."}, "rates": {"about": "Each is log₁₀ of a rate in s⁻¹, as ν exp(−E/kT) with that functional's energy. ν is 4.8 THz, the frequency in a sine-shaped well of the limiting hop's r²SCAN height, length and mass. That leaves out the entropy and the number of equivalent hops, which can add two or more decades, and an error of 0.1 eV is 0.75 decades at 400 °C.", "one pair's passages over the highest saddle": {"100 °C": {"r²SCAN": -69.9, "PBEsol": -70.5, "RPBE": -65.2, "optB86b-vdW": -68.7}, "400 °C": {"r²SCAN": -33.1, "PBEsol": -33.4, "RPBE": -30.5, "optB86b-vdW": -32.4}, "800 °C": {"r²SCAN": -16.0, "PBEsol": -16.2, "RPBE": -14.4, "optB86b-vdW": -15.6}}}, "the lowest form, in r²SCAN": {"form": "The guest is on a site of Hf, 0.26 Å from its centre. Empty or shared sites: C (2.6 Å from the guest), Hf (3.4 Å from the guest). An atom of C (4.1 Å from the guest) lies off the sites, 1.35 Å from an atom of C.", "guest's nearest atoms' distances, Å": {"C": [2.02, 2.04, 2.2, 2.23, 2.41]}, "guest's Bader charge, e": 1.58, "guest's Bader volume, Å³": 14.6, "guest's moment, μB": 0.0, "relaxation volume, Å³": -2.7, "atoms around the guest (x y z from it, Å)": "C -2.01 0.11 -0.01; C 0.14 -2.03 -0.01; C 0.24 0.10 2.19; C 0.26 0.09 -2.21; C 0.23 2.39 -0.01; Hf -2.13 -2.25 -0.01; Hf -2.10 0.11 2.33; Hf -2.11 0.11 -2.35; Hf 0.20 -2.19 -2.27; Hf 0.29 -2.19 2.28; Hf -2.09 2.44 -0.01; Hf 0.24 2.42 2.28; Hf 0.24 2.41 -2.30; Hf 2.56 0.07 2.38"}, "the highest saddle, in r²SCAN": {"on a hop in which": "the guest moves 2.59 Å", "guest's nearest atoms' distances, Å": {"C": [1.94, 1.94, 2.23, 2.25, 2.28]}, "guest's Bader charge, e": 1.65, "guest's Bader volume, Å³": 13.2, "guest's moment, μB": 0.0, "relaxation volume, Å³": 5.8, "atoms around the guest (x y z from it, Å)": "C -0.41 -1.31 -1.37; C -0.41 1.41 1.26; C 0.31 1.12 -1.90; C 1.80 -0.95 0.94; C 1.56 1.15 -1.20; Hf 2.07 1.33 1.22; Hf 2.09 -1.25 -1.32; C -2.70 -1.07 1.07; Hf -2.68 -1.11 -1.19; Hf -2.68 1.21 1.09; C -2.76 1.22 -1.19; C -0.27 1.23 -3.20"}, "path": {"about": "Energies here are r²SCAN's with the quicker settings, over form A, which is the lowest with the final ones. These hops can be repeated without end, and each round advances the guest by 1.64 Å along [1 0 1] on average.", "forms": {"A": {"energy, eV": 0.0, "form": "The guest is on a site of Hf, 0.26 Å from its centre. Empty or shared sites: C (2.6 Å from the guest), Hf (3.4 Å from the guest). An atom of C (4.1 Å from the guest) lies off the sites, 1.35 Å from an atom of C."}, "B": {"energy, eV": 0.31, "form": "The guest is on a site of Hf, 0.26 Å from its centre. Empty or shared sites: C (2.6 Å from the guest), Hf (3.4 Å from the guest). An atom of C (4.3 Å from the guest) lies off the sites, 1.52 Å from an atom of C."}, "C": {"energy, eV": 0.15, "form": "The guest is on a site of Hf, 0.26 Å from its centre. Empty or shared sites: C (2.5 Å from the guest), Hf (3.4 Å from the guest). An atom of C (4.6 Å from the guest) lies off the sites, 1.35 Å from an atom of C."}, "D": {"energy, eV": 1.28, "form": "The guest is on a site of Hf, 0.27 Å from its centre. Empty or shared sites: C (2.6 Å from the guest), Hf (3.4 Å from the guest), C (5.2 Å from the guest). An atom of C (3.9 Å from the guest) lies off the sites, 1.31 Å from an atom of C. An atom of C (4.3 Å from the guest) lies off the sites, 1.31 Å from an atom of C."}, "E": {"energy, eV": 0.23, "form": "The guest is on a site of Hf, 0.14 Å from its centre. Empty or shared sites: Hf (3.1 Å from the guest), C (5.1 Å from the guest). An atom of C (4.0 Å from the guest) lies off the sites, 1.35 Å from an atom of C."}, "F": {"energy, eV": 0.24, "form": "The guest is on a site of Hf, 0.17 Å from its centre. Empty or shared sites: Hf (3.1 Å from the guest), C (3.9 Å from the guest). An atom of C (4.3 Å from the guest) lies off the sites, 1.35 Å from an atom of C."}, "G": {"energy, eV": 0.76, "form": "The guest is on a site of Hf, 0.16 Å from its centre. Empty site: Hf (3.1 Å from the guest)."}, "H": {"energy, eV": 3.52, "form": "The guest is on a site of Hf, 0.62 Å from its centre. Empty or shared sites: Hf (2.7 Å from the guest), C (2.8 Å from the guest). An atom of C (2.0 Å from the guest) lies off the sites, 1.38 Å from an atom of C."}, "I": {"energy, eV": 3.38, "form": "The guest is on a site of Hf, 0.6 Å from its centre. Empty or shared sites: Hf (2.7 Å from the guest), C (2.8 Å from the guest). An atom of C (2.0 Å from the guest) lies off the sites, 1.53 Å from an atom of C."}, "J": {"energy, eV": 3.32, "form": "The guest is on a site of Hf, 0.15 Å from its centre. Empty or shared sites: Hf (3.1 Å from the guest), C (5.0 Å from the guest). An atom of C (6.6 Å from the guest) lies off the sites, 1.55 Å from an atom of C."}, "K": {"energy, eV": 3.53, "form": "The guest is on a site of Hf, 0.16 Å from its centre. Empty or shared sites: Hf (3.1 Å from the guest), C (5.0 Å from the guest). An atom of C (6.5 Å from the guest) lies off the sites, 1.43 Å from an atom of C."}, "L": {"energy, eV": 0.57, "form": "The guest is on a site of Hf, 0.05 Å from its centre. Empty or shared sites: C (5.2 Å from the guest), Hf (5.7 Å from the guest). An atom of C (6.8 Å from the guest) lies off the sites, 1.35 Å from an atom of C."}, "M": {"energy, eV": 1.23, "form": "The guest is on a site of Hf, 0.02 Å from its centre. Empty site: Hf (5.7 Å from the guest)."}}, "hops": [{"from": "A", "to": "B", "in which": "an atom of C moves 0.76 Å", "top, eV": 0.54}, {"from": "B", "to": "C", "in which": "an atom of C moves 0.73 Å", "top, eV": 0.54}, {"from": "C", "to": "D", "in which": "an atom of C moves 2.15 Å and an atom of C moves 1.06 Å", "top, eV": 1.91}, {"from": "D", "to": "E", "in which": "an atom of C moves 2.67 Å", "top, eV": 2.16}, {"from": "E", "to": "F", "in which": "an atom of C moves 2.73 Å and an atom of C moves 1.1 Å", "top, eV": 1.5}, {"from": "F", "to": "G", "in which": "an atom of C moves 2.63 Å", "top, eV": 3.85}, {"from": "G", "to": "H", "in which": "an atom of C moves 1.98 Å", "top, eV": 4.03}, {"from": "H", "to": "I", "in which": "an atom of C moves 0.89 Å", "top, eV": 3.63}, {"from": "I", "to": "E", "in which": "the guest moves 2.59 Å", "top, eV": 6.11}, {"from": "E", "to": "J", "in which": "an atom of C moves 3.34 Å", "top, eV": 3.97}, {"from": "J", "to": "K", "in which": "an atom of C moves 0.59 Å", "top, eV": 3.66}, {"from": "K", "to": "L", "in which": "an atom of Hf moves 3.37 Å and an atom of C moves 1.12 Å", "top, eV": 5.43}, {"from": "L", "to": "M", "in which": "an atom of C moves 2.65 Å", "top, eV": 4.25}, {"from": "M", "to": "L", "in which": "an atom of C moves 2.65 Å", "top, eV": 4.25}, {"from": "L", "to": "K", "in which": "an atom of Hf moves 3.37 Å and an atom of C moves 1.12 Å", "top, eV": 5.43}, {"from": "K", "to": "J", "in which": "an atom of C moves 0.59 Å", "top, eV": 3.66}, {"from": "J", "to": "E", "in which": "an atom of C moves 3.34 Å", "top, eV": 3.97}, {"from": "E", "to": "D", "in which": "an atom of C moves 2.67 Å", "top, eV": 2.16}, {"from": "D", "to": "C", "in which": "an atom of C moves 2.15 Å and an atom of C moves 1.06 Å", "top, eV": 1.91}, {"from": "C", "to": "B", "in which": "an atom of C moves 0.73 Å", "top, eV": 0.54}, {"from": "B", "to": "A", "in which": "an atom of C moves 0.76 Å", "top, eV": 0.54}]}, "notes_on_the_results": {"doubts": ["The search stopped with hops still untried that might give a lower path."]}, "run_times": ["r²SCAN relaxation of the perfect supercell, in our DFT code (128 atoms): 133 s on 16 vCPUs (AMD EPYC).", "r²SCAN single points at the full cutoff, on the fine mesh with a search for lower electronic states, and on the coarse mesh, in our DFT code, 3 runs (127 to 128 atoms): 669 to 781 s each on 32 vCPUs (AMD EPYC).", "single points in PBEsol, RPBE, optB86b-vdW, in our DFT code, 3 runs (127 to 128 atoms): 231 to 339 s each on 8 vCPUs (AMD EPYC, Intel Xeon).", "relaxations of a reference crystal or molecule in each functional, in our DFT code, 8 runs (1 to 8 atoms): 4 to 20 s each on 8 vCPUs (AMD EPYC).", "a search for forms and paths with the learned potential PET-OMat-S 1.0, which only proposes structures (127 atoms): 1,613 s on 8 vCPUs (Intel Xeon).", "a stretch of the search for the lowest path, which is many r²SCAN relaxations and elastic bands, in our DFT code, 12 runs (127 atoms): 1,439 to 3,798 s each on 16 vCPUs (AMD EPYC, Intel Xeon).", "a search for forms and paths with the learned potential PET-MAD-S 1.6, which only proposes structures (127 atoms): 7,821 s on 8 vCPUs (AMD EPYC).", "a stretch of the search for the lowest path, which is many r²SCAN relaxations and elastic bands, in our DFT code (127 atoms): 773 s on one H100.", "r²SCAN single points at the full cutoff, on the fine mesh with a search for lower electronic states, and on the coarse mesh, in our DFT code, 2 runs (127 atoms): 49 to 59 s each on one H100.", "single points in PBEsol, RPBE, optB86b-vdW, in our DFT code (127 atoms): 25 s on one H100.", "single points in HSE06, in our DFT code (127 atoms): 67 s on one H100.", "a search for single sites' forms with the learned potential PET-OMat-S 1.0, which only proposes structures, 2 runs (127 to 128 atoms): 48 to 692 s each on 4 vCPUs (AMD EPYC).", "r²SCAN relaxations of one site, in our DFT code, 2 runs (127 to 128 atoms): 255 to 1,408 s each on 8 vCPUs (AMD EPYC)."]}